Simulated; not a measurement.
{"formula": "C11H18BNO5", "space_group": "P2_1", "property": "refractive index and optical absorption", "method": {"name": "r²SCAN+rVV10 by independent particles, moved to HSE06's gap, without excitons, local fields, phonons or spin–orbit coupling", "program": "dft", "known_error": "In our tests on three crystals of molecules or rare-gas atoms the refractive index was 6 to 9% too high, partly because their relaxed cells are denser than the measured ones."}, "notes": ["Local fields, which are strong in a molecule or a molecular ion, would lower the index most along its bonds, and can halve the birefringence, though they hardly changed a carbonate's.", "The onsets rest on HSE06's gap, which is too narrow in such crystals, and leave out excitons, which lower a real edge and so take back much of that error, or reverse it. In our two tests, that gap lay 0.3 and 0.4 eV above the measured edge of absorption.", "Coordinates of k are in the reciprocal axes of the conventional cell.", "The remaining notes are on the crystal's structure and ground state.", "In a crystal of molecules, the gap in r²SCAN+rVV10 was typically 35 to 45% narrower than by G₀W₀ in our tests."], "values": {"refractive_index_at_long_wavelengths": 1.66, "electronic_permittivity": 2.75, "refractive_index_at_589_nm": 1.68, "refractive_index_at_589_nm_by_polarisation": {"at 38° from c": 1.58, "along b": 1.71, "at 52° from a": 1.76}, "birefringence_at_long_wavelengths": 0.168, "birefringence_at_589_nm": 0.186, "abbe_number": 33, "onset_of_direct_absorption_at_1_per_μm_eV": 5.09, "onset_above_band_gap_eV": 0.09, "onset_of_direct_absorption_at_10_per_μm_eV": 5.27, "direct_absorption_at_589_nm_per_μm": 0, "efficiency_of_an_ideal_solar_cell_0.5_μm_thick_by_direct_absorption_percent": 0.0}, "structure": {"cell": {"a": 7.394, "b": 5.794, "c": 14.564, "beta": 103.79}, "sites": [["C", "2a", 0.0076, 0, 0.3676], ["C", "2a", -0.0073, 0.4495, 0.7366], ["C", "2a", 0.0719, 0.1755, 0.2273], ["C", "2a", 0.0864, 0.7976, 0.4308], ["C", "2a", 0.1802, 0.4385, 0.0091], ["C", "2a", 0.215, 0.2636, 0.3127], ["C", "2a", 0.2376, 0.2226, 0.985], ["C", "2a", 0.2763, 0.5465, 0.0916], ["C", "2a", 0.3908, 0.1153, 0.0435], ["C", "2a", 0.4331, 0.4437, 0.1507], ["C", "2a", 0.4875, 0.2262, 0.1251], ["H", "2a", 0.0441, 0.797, 0.7925], ["H", "2a", 0.0527, 0.3516, 0.4065], ["H", "2a", 0.1077, 0.8131, 0.2597], ["H", "2a", 0.0602, 0.5223, 0.9642], ["H", "2a", 0.1341, 0.1505, 0.1674], ["H", "2a", 0.1313, 0.5423, 0.6242], ["H", "2a", 0.13, 0.3938, 0.7761], ["H", "2a", 0.1626, 0.1367, 0.9209], ["H", "2a", 0.2277, 0.1853, 0.4555], ["H", "2a", 0.2441, 0.4479, 0.3129], ["H", "2a", 0.2221, 0.0456, 0.6542], ["H", "2a", 0.2311, 0.7148, 0.1103], ["H", "2a", 0.3453, 0.1675, 0.3232], ["H", "2a", 0.3487, 0.5481, 0.5247], ["H", "2a", 0.4353, -0.0528, 0.0251], ["H", "2a", 0.3929, 0.6422, 0.8295], ["H", "2a", 0.4616, 0.3169, 0.6648], ["H", "2a", 0.4732, 0.8911, 0.4657], ["B", "2a", 0.4559, 0.0635, 0.7567], ["O", "2a", 0.0211, 0.1281, 0.5713], ["O", "2a", 0.2524, 0.8064, 0.4778], ["O", "2a", 0.2952, 0.96, 0.7085], ["O", "2a", 0.4019, 0.3954, 0.5459], ["O", "2a", 0.4738, 0.7617, 0.2721], ["N", "2a", 0.1283, 0.2092, 0.3934]], "relaxed_in": "r²SCAN+rVV10", "starting_structure": "a measured one from the Crystallography Open Database"}, "ground_state": {"method": "r²SCAN+rVV10", "program": "dft", "energy_above_hull_meV_per_atom": 129, "magnetic_order": "none"}, "notes_on_the_results": {"notes": ["Every transition is moved up by 0.75 eV, which makes the least direct gap 5.09 eV, as in HSE06. The band gap in HSE06 is 5.00 eV, and without phonons nothing is absorbed between the two.", "The transition across r²SCAN+rVV10's least direct gap, at the zone-boundary point k = (0.5, 0, 0), is allowed: its Kane energy 2|p|²/m is 1.18 eV, as a mean over polarisations.", "Some polarisation reaches 1 per μm at 5.09 eV, and at 5.37 eV all of them do, a spread of 0.29 eV. The first polarisation lies along b and the last at 27° from c, 90° apart.", "Up to 12 eV, the mean ε₂, smoothed by 0.1 eV, has peaks of 3.2 at 5.6 eV and 1.1 at 7.6 eV.", "The remaining notes are on the crystal's structure and ground state.", "Its volume ends 7% smaller than in the measured structure from which it began. The calculation leaves out thermal and zero-point expansion."]}, "run_times": {"this_property": ["HSE06 single point with band energies (72 atoms, 8 k-points, bands at 6 k-points): 1.7 min on 16 vCPUs (Intel Xeon).", "r²SCAN+rVV10 single point with independent-particle optics (72 atoms, 32 k-points, 16-point k-mesh for the optics, 258 bands, k·p interpolation between the k-points): 35 s on 16 vCPUs (AMD EPYC).", "r²SCAN+rVV10 single point with independent-particle optics (72 atoms, 32 k-points, 1 k-point for the optics, 103 empty bands): 63 s on 16 vCPUs (Intel Xeon).", "Together these used 54 vCPU-minutes."]}}